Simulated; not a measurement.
{"defect": "interstitial Fe", "place": "2.0 Å into the Si from interface 1, the (001) interface of Si₀.₇₅Ge₀.₂₅ under Si", "stack": "Si₀.₇₅Ge₀.₂₅ on Si(001)", "series": ["an interstitial at one place by the interface (at atom Si125) in a stack of Si₀.₇₅Ge₀.₂₅ on Si(001), by its element"], "model": "The clean cell has 240 atoms and is 12.2 × 12.2 Å in the plane. It repeats 17 Å of Si₀.₇₅Ge₀.₂₅ and 16 Å of Si, with no vacuum. The cell is a coherent (001) superlattice of 17 Å of Si₀.₇₅Ge₀.₂₅ and 16 Å of Si, with Si's r²SCAN lattice constant in the plane (a = 5.444 Å). The Si₀.₇₅Ge₀.₂₅ is compressed by 0.9%. The alloy is quasi-random, with nearly its mean composition in each plane, and its band edges are those of a small cell that was chosen to match larger random ones'. It was built from the ideal lattices, and r²SCAN relaxed its atoms and, with the alloy ordered, its period.", "method": "Plane-wave PAW DFT in our DFT code, with waves that fade out about a cutoff of 510 eV and end at 561, the one k-point (¼, ¼, ¼) and 0.01 eV of Gaussian smearing. The meta-GGA r²SCAN and the screened hybrid HSE06 each relaxed all the atoms, at a fixed lattice. The learned potential PET-MAD, which knows no charge, relaxed 64 starts near this site and proposed 22 forms. Rough neutral single points, and then the relaxed states' orbitals, suggested which charges could be stable with the Fermi level between about -0.3 and 1.1 eV on HSE06's scale below. No charge past ±4 was tried, nor past ±2 in a cell that differs from the clean one only by an O atom or an added H. r²SCAN relaxed the likeliest forms, and some that were built by rule, with the charge +4, +3, +2, +1, 0, −1 or −2. In each charge that it held, it also relaxed any new form among the lowest two that another learned potential found from those forms and 32 or more distortions. That search had two rounds, whose starts and forms are counted together, repeats included. The second had more and other distortions, and handed up to twice as many forms to r²SCAN. HSE06 relaxed the lowest of them and further starts, with the charge +2, +1, 0 or −1. Each charge's lowest state was then solved again, in every functional, with a free spin and a search for lower electronic states. A charge counts only if it stays at the defect. Its periodic images are removed by this study's own solution of Komsa and Pasquarello's model, with a Gaussian charge and a fitted dipole between layers of calculated permittivity, lined up at the far atoms. As a check, HSE06 relaxed each state again in a cell of twice the area, without that search. A layer's band edges are calculated apart, in the same functional on a k-mesh, and lined up by the potential at its inner atoms. They are the bulk material's, and lack a thin layer's confinement, though a monolayer's are those of the lone sheet. A crystal's have r²SCAN's shift from spin–orbit coupling, which nothing else has, and a glass's lie in the tails of its bands. No energy has vibrations or temperature.", "known_errors": "Against 10 measured levels of dangling bonds at Si and SiC under SiO₂, HSE06 was 0.58 eV off on average (28% of the gap). That failed our check, as it did no better between like cases than predicting no change. On Si its +1/0 levels were on average 0.31 eV too low (28%), and its 0/−1 levels 0.13 eV too high (12%). On SiC those of a C adatom over a second-layer C, which may not be the measured centre, were 2.01 eV too high (62%). Against 46 measured levels of main-group defects in bulk crystals, placed in the middle of such stacks' channels, HSE06 gave a value for 43, and was 0.13 eV off on average (7% of the gap). That missed our marks, but beat predicting no change between like cases. Against 24 measured levels of transition metals placed likewise, HSE06 was 0.18 eV off on average (13% of the gap). That passed our check. Against 7 measured valence offsets of heterojunctions, HSE06 was 0.12 eV off on average (23% of their size). That missed our marks, but beat predicting no change between like cases. HSE06's isotropic hyperfine couplings were a median of 22% from 9 measured ones. That missed our marks, but beat predicting no change between like cases. This stack's HSE06 barrier for holes from Si₀.₇₅Ge₀.₂₅ into Si, as a mean over its interfaces, is 0.04 eV (21%) over the median of 4 laboratories' measurements. A 4×4 k-mesh moved r²SCAN's formation energies of seven defects by up to 0.03 eV (about 1%) in a stack on Si that is 12 Å wide, and a Si vacancy's by 0.18 eV (about 5%) in one of 11 Å. The search for forms had one round unless the method says two, and it can miss a lower one, above all in a glass. After one round, a harder search put some charge over 0.1 eV lower in r²SCAN in 18 of 70 random defects, by 0.55 eV on average (19% of those formation energies) and up to 1.3. After two, a third round did so in 8 of 50 others, by 0.47 eV on average (23% of those formation energies) and up to 1.0. A state with fewer than two unpaired electrons had our DFT code's light search for lower electronic states, and its standard one lowered none of 180 such states. In 139 defects, VASP's r²SCAN levels on the same structures differed by 0.02 eV on average (0.8% of the first layer's HSE06 gap).", "notes": ["In charge +1 it lies 0.7 Å into the Si from interface 1, the (001) interface of Si₀.₇₅Ge₀.₂₅ under Si."], "conventions": "Edges, levels and orbitals count from each functional's own valence edge of Si₀.₇₅Ge₀.₂₅, where that layer comes nearest to the defect. A formation energy has the Fermi level there, and exchanges atoms with bcc Fe. A solid element has its r²SCAN structure, a dense k-mesh, and no spin unless it's Cr, Mn, Fe, Co or Ni. A hybrid's energy for a metal is a doubtful zero, as the program often warned there of an unstable state, and its search lowered Co and Ni by 0.1 to 0.3 eV an atom. Atoms keep their numbers in the clean stack. The near atoms' places count from the defect's centre, with z across the layers. Each is at its periodic image nearest that, so a bond may cross the cell's edge. An IAO charge is an atom's charge in our DFT code's intrinsic atomic orbitals. A distortion includes any shift of whole layers against each other, which so small a cell can exaggerate.", "band_edges_eV": {"HSE06": {"Si₀.₇₅Ge₀.₂₅": {"valence": 0.0, "conduction": 0.91}, "Si": {"valence": -0.26, "conduction": 0.86}}, "HISS": {"Si₀.₇₅Ge₀.₂₅": {"valence": 0.0, "conduction": 1.17}, "Si": {"valence": -0.28, "conduction": 1.12}}, "TASK": {"Si₀.₇₅Ge₀.₂₅": {"valence": 0.0, "conduction": 0.83}, "Si": {"valence": -0.25, "conduction": 0.75}}, "r²SCAN": {"Si₀.₇₅Ge₀.₂₅": {"valence": 0.0, "conduction": 0.57}, "Si": {"valence": -0.24, "conduction": 0.52}}, "G₀W₀ from HSE06, in the bulk crystal, on HSE06's scale, with no like correction to the defect's levels": {"known_error": "G₀W₀'s edges aren't shown to be better than the hybrids'. It has no vertex terms or vibrations, its gap of Si is 1.41 eV, or 26% over the 1.12 measured at room temperature, and a start from r²SCAN made seven crystals' gaps 6 to 15% narrower.", "Si₀.₇₅Ge₀.₂₅": {"valence": -0.55, "conduction": 0.62}, "Si": {"valence": -0.81, "conduction": 0.6}}}, "lowest held charges as the Fermi level rises through the gap of Si₀.₇₅Ge₀.₂₅": {"HSE06": ["+1", "0"], "HISS": ["+1", "0"], "TASK": ["+1", "0"], "r²SCAN": ["0"]}, "charge_transition_levels": [{"charges": "+1/0", "eV": {"HSE06": 0.48, "HISS": 0.86, "TASK": 0.03, "r²SCAN": -0.09}, "against Si₀.₇₅Ge₀.₂₅": {"in the gap": ["HSE06", "HISS", "TASK"], "under the valence edge": ["r²SCAN"]}, "in_HSE06": {"both_charges_can_be_the_lowest": true, "mass_weighted_distortion_angstrom_root_u": 17.9, "note": "The two charges differ in their bonds, so the distortion and any relaxation energy include that rebonding, which may have a barrier.", "from the edges of Si₀.₇₅Ge₀.₂₅, eV": {"over_valence": 0.48, "under_conduction": 0.43}, "from the edges of Si, eV": {"over_valence": 0.74, "under_conduction": 0.39}, "at the fixed atoms of charge 0": {"vertical_level_eV": 0.37, "relaxation_energy_eV": 0.11}, "eV in a cell of twice the area": 0.48}}], "charge_states": [{"charge": "+1", "formation_energy_eV": {"HSE06": 1.12, "HISS": 0.8, "r²SCAN": 1.62}, "in_HSE06": {"net_spin_moment_mu_B": 3, "atoms": [{"atom": "Fe241", "bonds_angstrom": {"Si140": 2.42, "Si116": 2.424, "Si133": 2.429, "Si112": 2.474, "Si130": 2.676, "Si110": 2.698, "Si122": 2.715, "Si126": 2.782, "Si125": 2.79, "Si150": 2.801}, "iao_charge": 0.71}], "new_bonds_angstrom": {"Si110–Fe241": 2.7, "Si112–Fe241": 2.47, "Si116–Fe241": 2.42, "Si122–Fe241": 2.71, "Si125–Fe241": 2.79, "Si126–Fe241": 2.78, "Si130–Fe241": 2.68, "Si133–Fe241": 2.43, "Si140–Fe241": 2.42, "Si150–Fe241": 2.8}, "largest_move_of_a_host_atom_angstrom": {"within 5 Å": 0.14, "beyond": 0.03}, "hirshfeld_spins": {"Fe241": 2.66}, "hyperfine_couplings_MHz": [{"atom": "Fe241", "isotope": "Fe-57", "isotropic": -20.7, "principal_values": [-23.2, -22.4, -16.5]}, {"atom": "Si110", "isotope": "Si-29", "isotropic": -6.8, "principal_values": [-9.2, -5.8, -5.2]}, {"atom": "Si112", "isotope": "Si-29", "isotropic": 4.6, "principal_values": [3.5, 3.8, 6.5]}, {"atom": "Si133", "isotope": "Si-29", "isotropic": -2.1, "principal_values": [-3.2, -2.9, -0.1]}], "included_correction_for_periodic_images_eV": 0.05, "near_atoms_angstrom": {"Si126": [1.83, 0.64, -1.36], "Si141": [-0.61, 1.84, 1.38], "Si125": [-1.87, -0.57, -1.36], "Si150": [0.61, -1.82, 1.41], "Fe241": [0.61, -1.86, -1.39], "Si140": [-1.26, -2.42, 0.05], "Si131": [-2.44, 1.23, 0.03], "Si133": [2.46, -1.19, 0.04], "Si136": [1.22, 2.45, 0.02], "Si156": [0.0, 0.02, 2.74], "Si116": [-0.02, 0.05, -2.75], "Si130": [-0.55, -4.27, -1.35], "Si129": [-3.06, 3.05, -1.32], "Si165": [-1.83, -0.61, 4.1], "Si146": [3.05, 3.05, 1.38], "Si110": [0.6, -1.88, -4.08], "Si122": [3.05, -3.06, -1.39], "Si143": [4.3, -0.61, 1.4], "Si145": [-3.08, -3.07, 1.39], "Si112": [1.26, -3.78, -2.81]}}, "change of HSE06's formation energy in a cell of twice the area, eV": 0.0}, {"charge": "0", "formation_energy_eV": {"HSE06": 1.6, "HISS": 1.66, "r²SCAN": 1.53}, "in_HSE06": {"net_spin_moment_mu_B": 2, "atoms": [{"atom": "Fe241", "bonds_angstrom": {"Si126": 2.39, "Si125": 2.394, "Si141": 2.395, "Si150": 2.397, "Si140": 2.725, "Si131": 2.73, "Si136": 2.73, "Si133": 2.737, "Si156": 2.737, "Si116": 2.749}, "iao_charge": 0.39}], "new_bonds_angstrom": {"Si116–Fe241": 2.75, "Si125–Fe241": 2.39, "Si126–Fe241": 2.39, "Si131–Fe241": 2.73, "Si133–Fe241": 2.74, "Si136–Fe241": 2.73, "Si140–Fe241": 2.73, "Si141–Fe241": 2.39, "Si150–Fe241": 2.4, "Si156–Fe241": 2.74}, "largest_move_of_a_host_atom_angstrom": {"within 5 Å": 0.04, "beyond": 0.01}, "hirshfeld_spins": {"Fe241": 2.15}, "hyperfine_couplings_MHz": [{"atom": "Fe241", "isotope": "Fe-57", "isotropic": -27.9, "principal_values": [-28.1, -28.0, -27.7]}, {"atom": "Si116", "isotope": "Si-29", "isotropic": -7.4, "principal_values": [-8.8, -8.4, -4.9]}, {"atom": "Si136", "isotope": "Si-29", "isotropic": -6.4, "principal_values": [-7.7, -7.5, -4.1]}, {"atom": "Si156", "isotope": "Si-29", "isotropic": -6.5, "principal_values": [-7.7, -7.4, -4.2]}], "localised_orbitals": [{"eV": -0.14, "spin": "down", "filling": 1.0, "share_on_the_near_atoms": 0.66, "largest_shares": {"Fe241": 0.38}}, {"eV": -0.11, "spin": "down", "filling": 1.0, "share_on_the_near_atoms": 0.67, "largest_shares": {"Fe241": 0.38}}, {"eV": -0.08, "spin": "down", "filling": 1.0, "share_on_the_near_atoms": 0.65, "largest_shares": {"Fe241": 0.36}}], "included_correction_for_periodic_images_eV": 0.0, "near_atoms_angstrom": {"Fe241": [0.0, 0.0, 0.0], "Si126": [1.85, 0.6, -1.39], "Si125": [-1.85, -0.61, -1.38], "Si141": [-0.61, 1.86, 1.38], "Si150": [0.62, -1.85, 1.39], "Si140": [-1.22, -2.44, 0.0], "Si131": [-2.44, 1.22, 0.02], "Si136": [1.24, 2.43, 0.0], "Si133": [2.44, -1.23, 0.0], "Si156": [0.0, 0.0, 2.74], "Si116": [0.0, -0.02, -2.75], "Si130": [-0.56, -4.26, -1.34], "Si129": [-3.04, 3.04, -1.33], "Si145": [-3.04, -3.04, 1.36], "Si143": [4.25, -0.61, 1.37], "Si165": [-1.83, -0.61, 4.08], "Si146": [3.05, 3.03, 1.37]}}, "change of HSE06's formation energy in a cell of twice the area, eV": 0.0, "higher_forms_without_the_electronic_search": {"r²SCAN": [{"eV_higher": 0.62, "net_spin_moment_mu_B": 2, "new_bonds_angstrom": {"Si116–Fe241": 2.37, "Si125–Fe241": 2.33, "Si126–Fe241": 2.28, "Si131–Fe241": 2.29, "Si136–Fe241": 2.34, "Si141–Fe241": 2.37}}, {"eV_higher": 1.31, "net_spin_moment_mu_B": 0, "new_bonds_angstrom": {"Si110–Fe241": 2.71, "Si112–Fe241": 2.42, "Si116–Fe241": 2.4, "Si122–Fe241": 2.72, "Si125–Fe241": 2.69, "Si126–Fe241": 2.7, "Si130–Fe241": 2.66, "Si133–Fe241": 2.4, "Si140–Fe241": 2.37, "Si150–Fe241": 2.69}}, {"eV_higher": 1.74, "net_spin_moment_mu_B": 0, "new_bonds_angstrom": {"Si116–Fe241": 2.23, "Si125–Fe241": 2.29, "Si126–Fe241": 2.29, "Si133–Fe241": 2.41, "Si140–Fe241": 2.4, "Si150–Fe241": 2.28}}]}}], "charges_tried_and_not_held": {"HSE06": {"+2": "a hole lay in the stack's own filled states, wholly or in part", "−1": "an electron lay in the stack's own empty states, wholly or in part"}, "r²SCAN": {"+4": "a hole lay in the stack's own filled states, wholly or in part", "+3": "a hole lay in the stack's own filled states, wholly or in part", "−1": "an electron lay in the stack's own empty states, wholly or in part", "−2": "an electron lay in the stack's own empty states, wholly or in part"}}, "agreement_of_the_functionals": {"levels_that_all_put_on_the_same_side_of_each_edge": "0 of 1", "largest_spread_of_a_level": "0.95 eV, or 104% of HSE06's gap of Si₀.₇₅Ge₀.₂₅", "formation_energies_of_one_sign": "2 of 2"}, "run_times": ["r²SCAN relaxation in our DFT code (240 atoms): 38 s on 16 vCPUs (AMD EPYC).", "search of the defect's forms with the learned potential PET-MAD, 2 runs (241 atoms): 267 to 285 s each on 16 vCPUs (AMD EPYC, Intel Xeon).", "r²SCAN single point with a search for lower states in our DFT code (240 atoms): 121 s on 16 vCPUs (AMD EPYC).", "r²SCAN rough single points on the proposed forms in our DFT code, 6 runs (241 atoms): 139 to 227 s each on 16 vCPUs (AMD EPYC 9755, Intel Xeon 6975P-C).", "r²SCAN relaxation in our DFT code, 42 runs (241 atoms): 11 to 26 s each on one H100.", "relaxations with a learned potential, and not DFT, 6 runs (241 atoms): 6 to 13 s each on one shared H100.", "r²SCAN single point with a search for lower states in our DFT code, 8 runs (241 atoms): 20 to 41 s each on one H100.", "HSE06 relaxation in our DFT code, 2 runs (240 to 480 atoms): 15 to 34 s each on one H200.", "HSE06 single point with a search for lower states in our DFT code (240 atoms): 36 s on one H200.", "HSE06 relaxation in our DFT code, 7 runs (241 to 481 atoms): 25 to 103 s each on one H100.", "HSE06 single point with a search for lower states in our DFT code, 3 runs (241 atoms): 73 to 178 s each on one H100.", "HISS single point with a search for lower states in our DFT code, 2 runs (241 atoms): 100 to 189 s each on one H100.", "HISS single point with a search for lower states in our DFT code (240 atoms): 59 s on one H200.", "TASK single point with a search for lower states in our DFT code, 2 runs (241 atoms): 23 to 34 s each on one H100.", "TASK single point with a search for lower states in our DFT code (240 atoms): 140 s on 16 vCPUs (AMD EPYC)."]}